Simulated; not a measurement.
{"formula": "LuGaO3", "space_group": "P6_3/mmc", "property": "elastic stiffness", "method": {"name": "r²SCAN, from the stresses under strains of about 1% with the atoms relaxed, at 0 K", "program": "dft", "known_error": "In our tests of r²SCAN on semiconductors and insulators without moments, the bulk modulus was typically 6% from the measured one (167 crystals), and the shear modulus 4%, mostly too high (57)."}, "notes": ["The constants are the independent ones, in Voigt's notation, with x along a and y in the plane of a and b.", "The first three moduli are a polycrystal's, as Hill's means of Reuss's and Voigt's bounds, and they give the sound speeds and the Debye temperature. The hydrostatic bulk modulus is a single crystal's, in the limit of zero pressure. The minimum conductivity is Cahill's estimate of what vibrations alone would carry in the same solid fully disordered, at high temperature, and isn't the crystal's.", "An elastically stable crystal can still have unstable vibrations.", "The remaining notes are on the crystal's structure and ground state.", "Another structure of this formula, one from the Materials Project in space group P6_3cm, lies 23 meV per atom below the crystal.", "The gap in r²SCAN is typically 20 to 30% too narrow, by our tests."], "structure": {"cell": {"a": 3.432, "c": 11.675}, "sites": [["Lu", "2a", 0, 0, 0], ["Ga", "2c", "1/3", "2/3", 0.25], ["O", "2b", 0, 0, 0.25], ["O", "4f", "1/3", "2/3", 0.087]], "relaxed_in": "r²SCAN", "starting_structure": "a calculated one from the Alexandria database"}, "values": {"bulk_modulus_GPa": 192, "shear_modulus_GPa": 84.1, "young_modulus_GPa": 220, "poisson_ratio": 0.31, "elastically_stable": true, "elastic_constants_GPa": {"C11": 280, "C12": 131, "C13": 157, "C33": 275, "C44": 117}, "density_g_per_cm3": 8.16, "hydrostatic_bulk_modulus_GPa": 191, "bulk_modulus_bounds_GPa": [191, 192], "shear_modulus_bounds_GPa": [80.5, 87.6], "universal_anisotropy_index": 0.44, "bulk_over_shear_modulus": 2.28, "young_moduli_along_x_y_z_GPa": [181, 181, 155], "linear_compressibilities_along_x_y_z_per_TPa": [1.85, 1.85, 1.52], "longitudinal_sound_speed_km_per_s": 6.1, "transverse_sound_speed_km_per_s": 3.21, "mean_sound_speed_km_per_s": 3.59, "debye_temperature_K": 468, "minimum_lattice_thermal_conductivity_W_per_m_K": 1.3}, "measured": ["Measured on LuGaO3 (phase not stated): density 8.8 g/cm³."], "ground_state": {"method": "r²SCAN", "program": "dft", "energy_above_hull_meV_per_atom": 36, "magnetic_order": "none"}, "run_times": {"this_property": ["r²SCAN relaxation in a fixed cell for the elastic constants, 2 runs (10 atoms, 243 k-points, 3 steps): 10 to 11 s each on 4 vCPUs (AMD EPYC).", "r²SCAN relaxation in a fixed cell for the elastic constants, 2 runs (10 atoms, 243 k-points, 4 steps): 11 to 12 s each on 16 vCPUs (AMD EPYC).", "Together these used 7.5 vCPU-minutes."]}}